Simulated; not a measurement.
{"formula": "BaNiPu2S4", "space_group": "Cmcm", "property": "magnetic ground state among collinear orders", "method": {"name": "r²SCAN", "program": "dft", "known_error": "On compounds of Ce, Yb and the actinides in our tests, it told rightly whether a magnet has a net moment or is an antiferromagnet in 29 of 41, and gave moments to 30 of 43 that have no magnetic order."}, "notes": ["The moments are spins alone, and a site's is that within a sphere whose radius is about 0.4 of its atom's shortest bond.", "A label such as S1 counts that element's sites, in the structure's order.", "The values with spin–orbit coupling rest on a further run, with no atom moved and the spins started along c. All the others leave it out. A small change in an actinide's spin doesn't show that the coupling matters little.", "A partly filled 5f shell has several states in r²SCAN, and a calculation can end in one that is up to 0.1 eV per atom above the lowest, with another gap and another ranking of the magnetic orders. In our tests, r²SCAN's volumes for metals with moments on plutonium ran from 6% too small to 10% too large.", "The moments on plutonium are the spins alone, without the orbital moment, which opposes the spin and is usually as large or larger. The real moments on plutonium, and their order, may be quite different, and in many such metals they vanish. With five 5f electrons plutonium's real moment is about 1 μB at most, and with six it is zero, so a larger spin here doesn't mean a larger real moment.", "Plain r²SCAN's moments in the antiferromagnetic metals that we tested were about right where the measured ones are large, but 1 to 2 μB too high where those are about 2 μB or less. Plain r²SCAN also gives moments, small or large, to many metals that have no magnetic order.", "DFT can miss strong correlation in the 5f bands of plutonium, so the real states at the Fermi level may be quite different."], "caution": "Some of these results are doubtful; see the notes after them.", "structure": {"cell": {"a": 4.007, "b": 13.611, "c": 13.587}, "sites": [["Ba", "4c", 0, 0.1027, 0.25], ["Ni", "4c", 0, 0.8373, 0.25], ["Pu", "8f", 0, 0.3648, 0.0609], ["S", "4a", 0, 0, 0], ["S", "4c", 0, 0.4281, 0.25], ["S", "8f", 0, 0.265, 0.6194]], "relaxed_in": "r²SCAN", "starting_structure": "a calculated one from the Alexandria database"}, "values": {"magnetic_order": "antiferromagnetic", "kind_of_order_is_decided_in_this_method": true, "net_moment_μB_per_formula_unit": 0.0, "site_moments_μB": {"Ni": [0.3, -0.3], "Pu": [4.72, -4.72], "S1": [0.06, -0.06], "S2": [0.05, -0.05]}, "with_spin_orbit": {"sizes_of_spin_moments_μB": {"Ni": 0.27, "Pu": 4.54}}, "without_it_on_the_same_k_points": {"sizes_of_spin_moments_μB": {"Ni": 0.3, "Pu": 4.72}}, "list_of_orders": [{"order": "Ni opposed to Pu (spins opposed in all of the Ni–Pu pairs at 3.28 Å, none of the Pu–Pu pairs at 4.01 Å, none at 4.06 Å, all of the Ni–Pu pairs at 5.04 Å, none of the Pu–Pu pairs at 5.14 Å and none at 5.67 Å)", "energy_meV_per_magnetic_atom": -41}, {"order": "the ground state's order (spins opposed in all of the Ni–Pu pairs at 3.28 Å, none of the Pu–Pu pairs at 4.01 Å, all at 4.06 Å, none of the Ni–Pu pairs at 5.04 Å, none of the Pu–Pu pairs at 5.14 Å and none at 5.67 Å)", "energy_meV_per_magnetic_atom": -40}, {"order": "spins opposed in all of the Ni–Pu pairs at 3.28 Å, 1/3 of the Pu–Pu pairs at 4.01 Å, all at 4.06 Å, none of the Ni–Pu pairs at 5.04 Å, none of the Pu–Pu pairs at 5.14 Å and all at 5.67 Å", "energy_meV_per_magnetic_atom": -32}, {"order": "Ni opposed to Pu (spins opposed in all of the Ni–Pu pairs at 3.28 Å, none of the Pu–Pu pairs at 4.01 Å, none at 4.06 Å, all of the Ni–Pu pairs at 5.04 Å, none of the Pu–Pu pairs at 5.14 Å and none at 5.67 Å) (0.4 μB on Ni)", "energy_meV_per_magnetic_atom": 0}]}, "ground_state": {"method": "r²SCAN", "program": "dft", "energy_above_hull_meV_per_atom": 36}, "notes_on_the_results": {"notes": ["By their coarse meshes of k-points, the list's energies can be several meV off.", "Spins are parallel out to 4.03 Å, and opposed in all of the Pu–Pu pairs at 4.07 Å and in none at 5.14 Å. The spins form (010) layers 3.1 to 3.7 Å apart, two up and two down. The pairs that S bridges at over 140° are Ni–S–Pu at 5.04 Å (171°), all parallel; and Pu–S–Pu at 5.14 Å (143°) and 5.69 Å (180°), all parallel.", "This is the lowest state found from 23 collinear starts. The list's distances and energies, per Pu, are from rougher runs with fewer k-points, on the structure relaxed from parallel spins. With the two compared states relaxed and with the full k-points, this state lies 42 meV per Pu below the state that parallel spins led to. The order that is lowest in the list ends 42 meV per Pu above this one. Some spins of a parallel start turned over by themselves, so there is no relaxed parallel state to compare with. The list leaves out further states, from −32 up.", "The ground state's bands, in r²SCAN, touch or overlap only slightly, and that functional can close a real gap.", "Spin–orbit coupling takes the ground state's density of states at the Fermi level from 0.11 to 0.04 per eV per atom."]}}